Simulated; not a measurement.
{"molecule": "MoSCl4", "what": "How tetrachlorosulfidomolybdenum ionises, takes up an electron and breaks into ions, in the gas", "formula": "Cl4MoS", "about": "Each species is calculated as one molecule in vacuum, in its lowest form found. Molecules are chosen to fill series, and some have never been made.", "series": ["The ions of MoSClₙ, in the gas", "Ions by the loss of S from MoSClₙ, in the gas", "Ions by the loss of Cl from MoSClₙ, in the gas"], "method": {"program": "PySCF 2.15.1, with density fitting. Our own code converges most of its orbitals, by direct minimisation, moves the atoms, and does some of its sums in a faster order.", "structures": "Relaxed in ωB97X-D3(BJ) and def2-TZVP (def2-SVP on C and H past 12 atoms), with core potentials beyond Kr, and with diffuse s and p functions for an anion. Differences of its forces gave the harmonic vibrations. Hirshfeld's charges and spins rest on spherical, spin-restricted Hartree–Fock atoms in their ground configurations, with fractional fillings.", "search": "A neutral's shapes, conformers and spins were searched with the learned potential OrbMol-v2, and then with DFT. Each ion was relaxed in its likely spins, first in def2-SVP, from the neutral's structure, from forms that the potential proposed and, with up to 8 atoms, from stretched and bent ones. It's the lowest form that any start reached, even if its bonds changed. Other isomers weren't searched for, and may lie lower.", "energies": "Differences of single points on those structures, with all electrons and scalar relativity (X2C), in x2c-TZVPPall with diffuse s, p and d functions (on H, x2c-TZVPall with a diffuse s). Each electronic state is the lowest found in ωB97X-D3(BJ), and the other methods start from it. Open shells are unrestricted, and so is a singlet where that was found to lower it. The main method is ωB97M-V, whose VV10 term is added after convergence, and B2GP-PLYP is a double hybrid. Each species has the spin that is lowest in ωB97M-V, unless all three other functionals put another lower. PBE0, and r²SCAN more so, tend to spread a hole or an extra electron too widely, which makes such ions too stable. An anion counts only if it holds its electron, in ωB97M-V and at its own structure, since the energy of one that doesn't depends on the basis.", "CCSD(T)": "On BHandHLYP's determinant of the same state, in x2c-QZVPPall with diffuse s to f functions (on H, x2c-TZVPPall with diffuse s and p). The empty orbitals are cut to the natural ones with fillings over about 10⁻⁴, and MP2 adds the rest. The valence is correlated, with the outer core of groups 1 to 12 and the filled d shell of groups 13 and 14. It isn't extrapolated to a complete basis.", "shared_terms": "Every method's value includes the same spin–orbit shift, from two-component X2C with Boettger's screening, in a split-valence basis, with 30% exact and 70% non-collinear Slater exchange, whose spin part is scaled where a transition metal's spin would otherwise change. In tests that scaling itself lowered a state by up to 0.14 eV (2% of an ionisation energy), and which states had it isn't recorded. The shift can also miss much of a degenerate level's lowering, which matters most in small radicals of heavy metals. Adiabatic values and thresholds are for 0 K, with the same unscaled zero-point energies. Vertical ones have none. An affinity is positive where the anion lies below the neutral.", "neutrals_whose_search_was_refined_in_PBE0-D3(BJ)_in_dft": ["MoCl4"]}, "checks_against_measurements": ["On 24 measured vertical ionisation energies of transition metals' compounds (d⁰ and d¹⁰ halides and oxides, metallocenes and two carbonyls), ωB97M-V is off by a mean of 0.22 eV (2.3%), which passes the limit of 5% that was set beforehand, as do its trends. It had no case like this one, so this counts as unchecked.", "On 23 measured adiabatic ionisation energies of transition metals' compounds (small oxides, carbonyls, Cp compounds and three monofluorides), ωB97M-V is off by a mean of 0.22 eV (2.9%), which passes the limit of 5% that was set beforehand, as do its trends. It had no case like this one, so this counts as unchecked.", "On 36 measured adiabatic electron affinities of transition metals' compounds (mostly oxides and carbonyls, with only two halides), ωB97M-V is off by a mean of 0.20 eV (9.8%), which passes the limit of 12% that was set beforehand, as do its trends. It had no case like this one, so this counts as unchecked.", "On 14 measured vertical detachment energies (two thirds of them of metal halides' closed-shell anions), ωB97M-V is off by a mean of 0.13 eV (2.7%), but that is too few to judge. It gave no value for 1 more. Its mean signed error is -2.0%, and its largest is 0.22 eV. Its differences between related molecules are 17% off, and 5 of the 5 that are clearly not zero have the right sign. The other methods' mean errors are PBE0-D3(BJ) 11.1% on 14, r²SCAN-D4 15.0% on 14, B2GP-PLYP-D3(BJ) 5.4% on 14, CCSD(T) 1.2% on 14.", "On 16 measured thresholds of dissociative ionisation (of halomethanes, three hydrides and three carbonyls), ωB97M-V is off by a mean of 0.25 eV (2.1%), which passes the limit of 3% that was set beforehand, as do its trends. It had no case like this one, so this counts as unchecked.", "Vertical affinities and the other thresholds have no check of their own."], "check_of_the_search": "120 of these molecules, of up to 25 atoms, were drawn at random and calculated again from other starts, with twice the search. Of 63 main-group ones, 59 kept their ionisation energies and adiabatic affinity within 0.05 eV (about 0.5% of an ionisation energy), and in 1 a value changed by over 0.2 eV or only one search found the ion. Of 57 with a transition metal, 54 kept their ionisation energies and adiabatic affinity within 0.05 eV (about 0.5% of an ionisation energy), and in none a value changed by over 0.2 eV or only one search found the ion.", "check_in_a_second_code": "Psi4 1.11 repeated ωB97M-V's single points for 56 small molecules drawn at random, from its own first guess and with no search for the electronic state. Of 99 adiabatic ionisation energies and affinities, 88 agree within 0.02 eV (about 0.2% of an ionisation energy, or 1% of an affinity), and 9 differ by over 0.1 eV. In 8 of those Psi4's total energies are the higher, as they would be if it stopped in a higher state. The median difference is 0.3 meV. ", "doubts": ["Some of these results are doubtful; see the notes after them."], "ionisation": {"vertical_ionisation_energy": {"eV": {"ωB97M-V": 10.76, "PBE0-D3(BJ)": 10.35, "r²SCAN-D4": 10.12, "B2GP-PLYP-D3(BJ)": 10.71, "CCSD(T)": 10.56}, "agreement": "They agree on its sign, and span 0.64 eV (6% of ωB97M-V's).", "of_which_eV": {"spin–orbit": 0.0}}, "adiabatic_ionisation_energy": {"the_ion_is": "rearranged", "eV": {"ωB97M-V": 8.9, "PBE0-D3(BJ)": 8.9, "r²SCAN-D4": 9.06, "B2GP-PLYP-D3(BJ)": 9.5, "CCSD(T)": 9.28}, "agreement": "They agree on its sign, and span 0.60 eV (7% of ωB97M-V's).", "of_which_eV": {"zero-point": 0.0, "spin–orbit": 0.0}}, "the_ion's_relaxation_from_the_neutral's_structure_in_ωB97M-V_eV": -1.87, "the_orbital_that_is_emptied_in_ωB97M-V": {"percent_on": {"Cl 3p": 99}, "rms_radius_Å": 2.3, "without_that_electron_it_is_a": "doublet"}, "notes": ["MoSCl4⁺ has 1 new S–Cl contact at a bonding distance (2.00 Å).", "A spectrum is unlikely to show the adiabatic value, since that form is so unlike the neutral, and a barrier may lie between them.", "In the search's def2-SVP, the lowest form with the neutral's bonds is a doublet 0.6 eV higher, which may not be a minimum."]}, "attachment": {"vertical_electron_affinity": {"eV": {"ωB97M-V": 4.02, "PBE0-D3(BJ)": 3.79, "r²SCAN-D4": 3.51, "B2GP-PLYP-D3(BJ)": 3.5, "CCSD(T)": 3.81}, "agreement": "They agree on its sign, and span 0.52 eV (13% of ωB97M-V's).", "of_which_eV": {"spin–orbit": 0.0}}, "adiabatic_electron_affinity": {"eV": {"ωB97M-V": 4.29, "PBE0-D3(BJ)": 4.03, "r²SCAN-D4": 3.81, "B2GP-PLYP-D3(BJ)": 3.79, "CCSD(T)": 4.1}, "agreement": "They agree on its sign, and span 0.50 eV (12% of ωB97M-V's).", "of_which_eV": {"zero-point": 0.02, "spin–orbit": 0.0}}, "anion's_vertical_detachment_energy": {"eV": {"ωB97M-V": 4.41, "PBE0-D3(BJ)": 4.15, "r²SCAN-D4": 3.84, "B2GP-PLYP-D3(BJ)": 3.81, "CCSD(T)": 4.15}, "agreement": "They agree on its sign, and span 0.60 eV (14% of ωB97M-V's).", "of_which_eV": {"spin–orbit": 0.0}}, "the_ion's_relaxation_from_the_neutral's_structure_in_ωB97M-V_eV": -0.25, "the_extra_electron's_orbital_in_the_relaxed_anion_in_ωB97M-V": {"percent_on": {"Mo 4d": 68, "Cl 3p": 29}, "rms_radius_Å": 1.6, "without_that_electron_it_is_a": "singlet"}}, "breaking": {"a_threshold_is": "The least energy that an electron has to bring, for two parts at rest in their lowest forms. An ion can appear later than that, since no barrier or rate of breaking is calculated, and attachment happens only at the molecule's resonances, which aren't calculated either. A negative threshold means that the step gives out energy. To break a bond into neutrals or an ion pair, an electron usually has to excite the molecule first, which can take several eV more than the energy given. Only the breaks that are listed were calculated, and another, such as one within a ligand or the loss of H2 or HX, may need less.", "breaks": [{"parts": [{"species": "MoCl4", "name": "molybdenum tetrachloride", "spins": {"MoCl4": "triplet", "MoCl4⁺": "doublet", "MoCl4⁻": "quartet"}, "in_ωB97M-V_eV": {"adiabatic ionisation energy": 8.97, "adiabatic electron affinity": 2.92}}, {"species": "S", "name": "sulfur atom", "spins": {"S": "triplet", "S⁺": "quartet", "S⁻": "doublet"}, "in_ωB97M-V_eV": {"adiabatic ionisation energy": 10.38, "adiabatic electron affinity": 2.13}}], "thresholds": [{"bond dissociation energy at 0 K": "MoSCl4 → MoCl4 + S", "eV": {"ωB97M-V": 2.43, "PBE0-D3(BJ)": 2.7, "r²SCAN-D4": 3.08, "B2GP-PLYP-D3(BJ)": 3.39, "CCSD(T)": 2.93}, "agreement": "They agree on its sign, and span 0.96 eV (40% of ωB97M-V's).", "of_which_eV": {"zero-point": -0.07, "spin–orbit": -0.01}}, {"dissociative ionisation": "e⁻ + MoSCl4 → MoCl4⁺ + S + 2 e⁻", "eV": {"ωB97M-V": 11.4, "PBE0-D3(BJ)": 11.51, "r²SCAN-D4": 11.7, "B2GP-PLYP-D3(BJ)": 12.0, "CCSD(T)": 11.73}, "agreement": "They agree on its sign, and span 0.60 eV (5% of ωB97M-V's).", "of_which_eV": {"zero-point": -0.05, "spin–orbit": -0.01}, "dissociation_energy_of_MoSCl4⁺_into_these_in_ωB97M-V_eV": 2.51}, {"dissociative ionisation": "e⁻ + MoSCl4 → MoCl4 + S⁺ + 2 e⁻", "eV": {"ωB97M-V": 12.81, "PBE0-D3(BJ)": 13.1, "r²SCAN-D4": 13.45, "B2GP-PLYP-D3(BJ)": 13.66, "CCSD(T)": 13.18}, "agreement": "They agree on its sign, and span 0.85 eV (7% of ωB97M-V's).", "of_which_eV": {"zero-point": -0.07, "spin–orbit": 0.0}, "dissociation_energy_of_MoSCl4⁺_into_these_in_ωB97M-V_eV": 3.92}, {"dissociative attachment": "e⁻ + MoSCl4 → MoCl4⁻ + S", "eV": {"ωB97M-V": -0.49, "PBE0-D3(BJ)": 0.01, "r²SCAN-D4": 0.58, "B2GP-PLYP-D3(BJ)": 0.73, "CCSD(T)": 0.1}, "agreement": "They disagree on its sign, and span 1.22 eV (249% of ωB97M-V's).", "of_which_eV": {"zero-point": -0.1, "spin–orbit": -0.01}, "dissociation_energy_of_MoSCl4⁻_into_these_in_ωB97M-V_eV": 3.8}, {"dissociative attachment": "e⁻ + MoSCl4 → MoCl4 + S⁻", "eV": {"ωB97M-V": 0.3, "PBE0-D3(BJ)": 0.63, "r²SCAN-D4": 0.95, "B2GP-PLYP-D3(BJ)": 1.39, "CCSD(T)": 0.91}, "agreement": "They agree on its sign, and span 1.09 eV (363% of ωB97M-V's).", "of_which_eV": {"zero-point": -0.07, "spin–orbit": -0.02}, "dissociation_energy_of_MoSCl4⁻_into_these_in_ωB97M-V_eV": 4.6}, {"ion pair": "e⁻ + MoSCl4 → MoCl4⁺ + S⁻ + e⁻", "eV": {"ωB97M-V": 9.27, "PBE0-D3(BJ)": 9.44, "r²SCAN-D4": 9.57, "B2GP-PLYP-D3(BJ)": 10.0, "CCSD(T)": 9.7}, "agreement": "They agree on its sign, and span 0.73 eV (8% of ωB97M-V's).", "of_which_eV": {"zero-point": -0.05, "spin–orbit": -0.02}}]}, {"parts": [{"species": "MoSCl3", "name": "trichlorosulfidomolybdenum", "spins": {"MoSCl3": "doublet", "MoSCl3⁺": "singlet", "MoSCl3⁻": "triplet"}, "in_ωB97M-V_eV": {"adiabatic ionisation energy": 8.37, "adiabatic electron affinity": 3.27}}, {"species": "Cl", "name": "chlorine atom", "spins": {"Cl": "doublet", "Cl⁺": "triplet", "Cl⁻": "singlet"}, "in_ωB97M-V_eV": {"adiabatic ionisation energy": 12.99, "adiabatic electron affinity": 3.59}}], "thresholds": [{"bond dissociation energy at 0 K": "MoSCl4 → MoSCl3 + Cl", "eV": {"ωB97M-V": 1.97, "PBE0-D3(BJ)": 2.17, "r²SCAN-D4": 2.41, "B2GP-PLYP-D3(BJ)": 2.46, "CCSD(T)": 2.16}, "agreement": "They agree on its sign, and span 0.49 eV (25% of ωB97M-V's).", "of_which_eV": {"zero-point": -0.05, "spin–orbit": -0.04}}, {"dissociative ionisation": "e⁻ + MoSCl4 → MoSCl3⁺ + Cl + 2 e⁻", "eV": {"ωB97M-V": 10.35, "PBE0-D3(BJ)": 10.4, "r²SCAN-D4": 10.46, "B2GP-PLYP-D3(BJ)": 10.32, "CCSD(T)": 10.32}, "agreement": "They agree on its sign, and span 0.14 eV (1% of ωB97M-V's).", "of_which_eV": {"zero-point": -0.02, "spin–orbit": -0.04}, "dissociation_energy_of_MoSCl4⁺_into_these_in_ωB97M-V_eV": 1.45}, {"dissociative ionisation": "e⁻ + MoSCl4 → MoSCl3 + Cl⁺ + 2 e⁻", "eV": {"ωB97M-V": 14.96, "PBE0-D3(BJ)": 15.14, "r²SCAN-D4": 15.44, "B2GP-PLYP-D3(BJ)": 15.35, "CCSD(T)": 15.06}, "agreement": "They agree on its sign, and span 0.48 eV (3% of ωB97M-V's).", "of_which_eV": {"zero-point": -0.05, "spin–orbit": -0.02}, "dissociation_energy_of_MoSCl4⁺_into_these_in_ωB97M-V_eV": 6.06}, {"dissociative attachment": "e⁻ + MoSCl4 → MoSCl3⁻ + Cl", "eV": {"ωB97M-V": -1.29, "PBE0-D3(BJ)": -0.93, "r²SCAN-D4": -0.54, "B2GP-PLYP-D3(BJ)": -0.44, "CCSD(T)": -0.92}, "agreement": "They agree on its sign, and span 0.85 eV (66% of ωB97M-V's).", "of_which_eV": {"zero-point": -0.07, "spin–orbit": -0.04}, "dissociation_energy_of_MoSCl4⁻_into_these_in_ωB97M-V_eV": 3.0}, {"dissociative attachment": "e⁻ + MoSCl4 → MoSCl3 + Cl⁻", "eV": {"ωB97M-V": -1.61, "PBE0-D3(BJ)": -1.35, "r²SCAN-D4": -1.16, "B2GP-PLYP-D3(BJ)": -1.05, "CCSD(T)": -1.36}, "agreement": "They agree on its sign, and span 0.56 eV (35% of ωB97M-V's).", "of_which_eV": {"zero-point": -0.05, "spin–orbit": 0.0}, "dissociation_energy_of_MoSCl4⁻_into_these_in_ωB97M-V_eV": 2.68}, {"ion pair": "e⁻ + MoSCl4 → MoSCl3⁺ + Cl⁻ + e⁻", "eV": {"ωB97M-V": 6.76, "PBE0-D3(BJ)": 6.88, "r²SCAN-D4": 6.89, "B2GP-PLYP-D3(BJ)": 6.81, "CCSD(T)": 6.8}, "agreement": "They agree on its sign, and span 0.13 eV (2% of ωB97M-V's).", "of_which_eV": {"zero-point": -0.02, "spin–orbit": 0.0}}]}], "notes": ["In ωB97M-V the lowest dissociative ionisation here is e⁻ + MoSCl4 → MoSCl3⁺ + Cl + 2 e⁻, at 10.35 eV. It's the lowest in the other methods too.", "In ωB97M-V the lowest dissociative attachment here is e⁻ + MoSCl4 → MoSCl3 + Cl⁻, at -1.61 eV. It's the lowest in the other methods too."]}, "structures": [{"species": "MoSCl4", "spin": "singlet", "starts_relaxed": {"by the learned potential": 16, "by DFT": 5}, "in_ωB97X-D3(BJ)": {"parts": [{"part": "Mo", "count": 1, "Hirshfeld_charge_e": 0.65}, {"part": "S", "count": 1, "distances_Å": {"Mo–S": 2.029}, "Hirshfeld_charge_e": -0.01}, {"part": "Cl", "count": 4, "distances_Å": {"Mo–Cl": 2.27}, "Hirshfeld_charge_e": -0.16}], "angles_degrees": {"Cl–Mo–Cl": [86, 151], "Cl–Mo–S": [104, 105]}, "zero_point_energy_eV": 0.207, "harmonic_wavenumbers_cm⁻¹": "64 147 148 179 180 180 229 307 414 414 415 662", "atoms_Å": "Mo 0.000 0.000 0.000; S 0.289 1.372 -1.467; Cl 2.061 -0.869 0.387; Cl -2.225 0.096 0.438; Cl -0.446 -1.931 -1.108; Cl 0.286 1.162 1.929"}}, {"species": "MoSCl4⁺", "spin": "doublet", "⟨S²⟩_in_ωB97M-V": 0.77, "starts_relaxed": {"by the learned potential": 21, "by DFT": 11}, "in_ωB97X-D3(BJ)": {"parts": [{"part": "Mo", "count": 1, "Hirshfeld_charge_e": 0.68, "Hirshfeld_spin": 0.77}, {"part": "S", "count": 1, "distances_Å": {"Mo–S": 2.178}, "Hirshfeld_charge_e": 0.14, "Hirshfeld_spin": -0.04}, {"part": "Cl", "count": 2, "distances_Å": {"Mo–Cl": 2.168}, "Hirshfeld_charge_e": 0.02, "Hirshfeld_spin": 0.04}, {"part": "Cl", "count": 1, "distances_Å": {"Mo–Cl": 3.071}, "Hirshfeld_charge_e": 0.12, "Hirshfeld_spin": 0.05}, {"part": "Cl", "count": 1, "distances_Å": {"Mo–Cl": 2.165}, "Hirshfeld_charge_e": 0.03, "Hirshfeld_spin": 0.14}], "angles_degrees": {"Cl–Mo–Cl": [87, 110, 120, 142], "Cl–Mo–S": [40, 102, 106]}, "zero_point_energy_eV": 0.206, "harmonic_wavenumbers_cm⁻¹": "56 75 110 117 127 132 163 451 491 508 520 566", "atoms_Å": "Mo 0.000 0.000 0.000; S -1.329 -1.511 -0.832; Cl 1.849 -0.125 -1.126; Cl 0.003 -0.320 2.144; Cl -0.187 -3.053 -0.275; Cl -1.058 1.824 -0.488"}}, {"species": "MoSCl4⁻", "spin": "doublet", "⟨S²⟩_in_ωB97M-V": 0.76, "starts_relaxed": {"by the learned potential": 21, "by DFT": 9}, "in_ωB97X-D3(BJ)": {"parts": [{"part": "Mo", "count": 1, "Hirshfeld_charge_e": 0.5, "Hirshfeld_spin": 0.9}, {"part": "S", "count": 1, "distances_Å": {"Mo–S": 2.058}, "Hirshfeld_charge_e": -0.22, "Hirshfeld_spin": -0.1}, {"part": "Cl", "count": 4, "distances_Å": {"Mo–Cl": 2.336}, "Hirshfeld_charge_e": -0.32, "Hirshfeld_spin": 0.05}], "angles_degrees": {"Cl–Mo–Cl": [86, 148], "Cl–Mo–S": [106]}, "zero_point_energy_eV": 0.191, "harmonic_wavenumbers_cm⁻¹": "54 140 140 158 183 183 192 289 366 378 378 625", "atoms_Å": "Mo 0.000 0.000 0.000; S 0.284 1.401 -1.480; Cl 2.099 -0.933 0.425; Cl -2.279 0.045 0.511; Cl -0.471 -2.012 -1.089; Cl 0.292 1.128 2.025"}}], "notes_on_the_results": {"doubts": ["ωB97M-V is 0.60 eV from CCSD(T) for e⁻ + MoSCl4 → MoCl4 + S⁻ (and over 0.35 eV for the adiabatic ionisation energy and 5 more thresholds), so the main value is unsure.", "CCSD(T) is unsure, since its triples move it by 1.25 eV for e⁻ + MoSCl4 → MoCl4⁻ + S (and over 0.6 eV for 4 more thresholds).", "In the reference determinant of B2GP-PLYP-D3(BJ), MoSCl4⁺ at the neutral's structure is a mixture of spins (⟨S²⟩ is 0.94, against 0.75 for a pure doublet), which makes B2GP-PLYP-D3(BJ) less sure."]}, "run_times": ["search over shapes, conformers and spins, with the learned potential OrbMol-v2, 2 runs (5 to 6 atoms): 13 to 21 s each on 4 vCPUs (AMD EPYC).", "ωB97X-D3(BJ) relaxations of a neutral species, with its vibrations, and its single points in four functionals and with spin–orbit coupling, and its ions at that structure, its Hartree–Fock orbitals and its dipole in small fields, in PySCF, 3 runs (5 to 6 atoms): 980 to 1,168 s each on 8 vCPUs (AMD EPYC, Intel Xeon).", "CCSD(T) in a quadruple-zeta basis, in PySCF, 6 runs (6 atoms): 649 to 6,636 s each on 32 vCPUs (AMD EPYC, Intel Xeon).", "search over the ions' shapes, conformers and spins, with the learned potential OrbMol-v2, 3 runs (5 to 6 atoms): 22 to 31 s each on 4 vCPUs (AMD EPYC).", "ωB97X-D3(BJ) relaxations of a cation, with its vibrations, and its single points in four functionals and with spin–orbit coupling, in PySCF, 3 runs (5 to 6 atoms): 556 to 1,151 s each on 8 vCPUs (AMD EPYC, Intel Xeon).", "ωB97X-D3(BJ) relaxations of an anion, with its vibrations, and its single points in four functionals and with spin–orbit coupling, in PySCF, 3 runs (5 to 6 atoms): 1,162 to 1,456 s each on 8 vCPUs (AMD EPYC).", "CCSD(T) in a quadruple-zeta basis, in PySCF, 12 runs (5 atoms): 325 to 10,993 s each on 16 vCPUs (AMD EPYC, Intel Xeon).", "ωB97X-D3(BJ) relaxations of a neutral species, with its vibrations, and its single points in four functionals and with spin–orbit coupling, and its ions at that structure, its Hartree–Fock orbitals and its dipole in small fields, in PySCF, 2 runs (1 atoms): 20 to 23 s each on 4 vCPUs (AMD EPYC).", "CCSD(T) in a quadruple-zeta basis, in PySCF, 6 runs (1 atoms): 6 to 10 s each on 4 vCPUs (AMD EPYC).", "ωB97X-D3(BJ) relaxations of a cation, with its vibrations, and its single points in four functionals and with spin–orbit coupling, in PySCF, 2 runs (1 atoms): 10 to 14 s each on 4 vCPUs (AMD EPYC).", "ωB97X-D3(BJ) relaxations of an anion, with its vibrations, and its single points in four functionals and with spin–orbit coupling, in PySCF, 2 runs (1 atoms): 13 to 16 s each on 4 vCPUs (AMD EPYC).", "a repeat of a neutral's Hartree–Fock orbitals, in PySCF (6 atoms): 26 s on 16 vCPUs (AMD EPYC)."]}